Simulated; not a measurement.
{"formula": "Y2NiPt3Ge4", "space_group": "P-4m2", "property": "surface energy and work function", "of": {"face": "(1 0 0)", "terminations": ["YNiPtGe2, with YPt2Ge2 at 2.08 Å beneath it as cut", "YPt2Ge2, with YNiPtGe2 at 2.08 Å beneath it as cut"]}, "method": {"name": "r²SCAN on a slab", "program": "dft", "known_error": "In our r²SCAN tests, work functions were 0.2 eV too low on average and up to 0.7 (37 faces of 16 crystals), and five elements' mean surface energies within 21% of measurement; compounds' are untested."}, "notes": ["The slab has no spin, so any moment that Ni would take up at the face is left out.", "The surface stress is rough: in our test on one face of a metal, it went from 0.8 to 1.9 N/m with the mesh and the thickness.", "The cut breaks 14.0 Y–Ge (3.16 to 3.40 Å), 11.6 Y–Pt (3.21 to 3.24 Å), 7.0 Pt–Ge (2.46 to 2.51 Å), 4.7 Ni–Pt (2.94 Å), 2.3 Ni–Ge (2.46 Å) and 2.3 Y–Ni (3.24 Å) bonds per nm², for the two new faces together.", "The slab's two sides differ, so its energy and stress are their means, and any pair of numbers is in the order of the terminations.", "The slab is bare and stoichiometric. A learned potential (PET-OMat) chose its cut and starting positions, from which r²SCAN relaxed it, with its middle held. A reconstruction may have been missed, and no other thickness was tried.", "The values leave out spin–orbit coupling."], "structure": {"cell": {"a": 4.159, "c": 10.34}, "sites": [["Y", "2g", 0, 0.5, 0.2397], ["Ni", "1a", 0, 0, 0], ["Pt", "1b", 0.5, 0.5, 0], ["Pt", "2g", 0, 0.5, 0.6361], ["Ge", "1c", 0.5, 0.5, 0.5], ["Ge", "1d", 0, 0, 0.5], ["Ge", "2g", 0, 0.5, 0.8721]], "relaxed_in": "r²SCAN", "starting_structure": "a calculated one from the Alexandria database", "slab": {"atoms": 30, "thickness_A": 12.5, "surface_cell": {"a": 4.16, "b": 10.34, "gamma": 90.0}}}, "values": {"mean_surface_energy_J_per_m2": 1.24, "work_function_eV": [4.18, 4.29], "mean_tensile_surface_stress_averaged_over_directions_N_per_m": 2.7, "outer_atoms_move_out_from_slab_middle_A": [{"Y": -0.29, "Ni": -0.44, "Pt": 0.09, "Ge": {"least": 0.07, "greatest": 0.38}}, {"Y": -0.27, "Pt": {"least": -0.32, "greatest": 0.09}, "Ge": {"least": 0.01, "greatest": 0.37}}]}, "ground_state": {"method": "r²SCAN", "program": "dft", "energy_above_hull_meV_per_atom": 24, "magnetic_order": "none"}, "run_times": {"this_property": ["The learned potential PET-OMat, first guess at the structure, which DFT may not use (10 atoms): 9 s on 4 vCPUs (AMD EPYC).", "The learned potential PET-OMat, screening and relaxations of candidate slabs, 3 runs (at most 112 atoms): from 37 s (1 face) to 4.7 min (13 faces) on 16 vCPUs (AMD EPYC), summing to 6.0 min.", "r²SCAN relaxation in a fixed cell, 4 runs (cell with vacuum): from 24 s (20 atoms, 81 k-points, 5 steps) to 3.4 min (50 atoms, 28 k-points, 6 steps) on 16 vCPUs, summing to 9.2 min.", "r²SCAN single point, 8 runs: from 29 s (10 atoms, 1,183 k-points) to 1.7 min (30 atoms, 78 k-points, cell with vacuum) on 16 vCPUs, summing to 9.5 min.", "Together these used 6.6 vCPU-hours.", "These runs were for 4 cuts of its faces together."]}}